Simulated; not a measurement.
{"formula": "Sr2NiGa3", "space_group": "Pmm2", "property": "Bader charges", "method": {"name": "r²SCAN, with Bader's analysis of the density", "program": "our DFT code", "known_error": "In our tests on over 100 crystals, our DFT code's and VASP's mean charges of an element differed by 0.01 e in the median, and by about 0.3 e at most, in perchlorates, where our DFT code's match a calculation with all the electrons."}, "notes": ["Sites are numbered by element in the order of the structure's list, and are given only where an element's atoms differ by 0.05 e or more.", "A Bader charge is not an oxidation state: in a salt it's usually smaller, and in an alloy it also counts how the atoms share the space.", "Our own script averages the atoms' charges, and gives any maximum of the density on a bond between two like atoms of a non-metal or metalloid to those atoms.", "Electrons between the atoms, as in an electride, count as an atom's unless the density has a maximum there."], "structure": {"cell": {"a": 4.268, "b": 4.668, "c": 7.334}, "sites": [["Sr", "1a", 0, 0, 0], ["Sr", "1c", 0.5, 0, 0.4898], ["Ni", "1b", 0, 0.5, 0.3223], ["Ga", "1b", 0, 0.5, 0.6468], ["Ga", "1d", 0.5, 0.5, 0.1732], ["Ga", "1d", 0.5, 0.5, 0.8253]], "relaxed_in": "r²SCAN", "starting_structure": "a calculated one from the Alexandria database"}, "values": {"mean_charges_e": {"Sr": 1.37, "Ni": -0.79, "Ga": -0.65}, "charges_of_unlike_sites_e": {"Ga1": -0.61, "Ga2": -0.58, "Ga3": -0.75}, "mean_basin_volumes_Å3": {"Sr": 20.5, "Ni": 23.9, "Ga": 27.1}}, "ground_state": {"method": "r²SCAN", "program": "our DFT code", "energy_above_hull_meV_per_atom": 92, "magnetic_order": "none"}, "run_times": {"this_property": ["Our DFT code, r²SCAN single point with Bader charges (6 atoms, 630 k-points): 39 s on 4 vCPUs (AMD EPYC)."]}}